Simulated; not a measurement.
{"material": "HfO2 with Al on 12.5% of the cation sites and compensating vacancies on 3.12% of the O sites, with the dopants filling adjacent cation planes in turn, normal to the polar phase's c axis, stress-free", "series": ["HfO2 with 4 Al on cation sites and 2 anion vacancies, in a cell of 32 formula units, stress-free: the dopants' arrangement changes", "HfO2 with 2n Al on cation sites and n anion vacancies, in a cell of 32 formula units, with the dopants filling adjacent cation planes in turn, normal to the polar phase's c axis, stress-free: the number n changes", "HfO2 with 4 X on cation sites and 2 anion vacancies, in a cell of 32 formula units, with the dopants filling adjacent cation planes in turn, normal to the polar phase's c axis, stress-free: the element X changes"], "method": "Plane-wave PAW DFT in our DFT code, with static nuclei, in a neutral periodic cell of 32 formula units, Hf28Al4O62. Structures were searched with the learned potential PET-MAD, which also proposed the steps, and relaxed on r²SCAN+rVV10's forces at the k-point (¼, ¼, ¼). Values in r²SCAN, PBEsol and LDA are each relaxed again in that functional, on its own lattice, and HSE06's are single points on the r²SCAN+rVV10 structures. Energies, gaps and charges are taken on four k-points that include Γ, after a search for lower electronic states, which also tries spin in the main method, and in the others if the gap is narrow. A gap is between the last filled and the first empty level there, a defect's included. The smooth cutoff is centred at 570 eV, or 510 eV in HSE06. The cell's edges are free and its angles held. The polar phase's long axis is a, its polar and spacer layers alternate along b, and its polar axis is c. Space groups are those of the pure oxides. The starting state was tested for a plateau by relaxing its atoms further, towards 0.001 eV/Å, and then its cell if they moved, and any fall of over 0.5 meV per formula unit was kept. The reversed states and any minimum on a route weren't tested so. Coordinations are Hoppe's effective ones, with their weighted bond lengths. The dopants' and vacancies' sites aren't searched again in the reversed state, so it can differ in energy. Uniform reversal is a climbing elastic band on which the rows of anions along c are held in step, as is the ions' net shift along a and b. The atoms are otherwise free. A barrier is its top over the starting state. That top wasn't tested for a second unstable direction, so a lower way may lie beside it. The polarisation is half the charge that a reversal moves along c, by Berry phases. Those phases, and the images' and the reversed state's energies, are at (¼, ¼, ¼). The steepest slope is the field along c at which the band's own path would run downhill throughout. Nothing is relaxed in a field, so it only estimates the intrinsic coercive field. Real films switch by nuclei and moving walls, at lower fields. The free path holds no atoms, and its barrier depends on the cell's size. It was searched with PET-MAD, on which its way between the saddles rests. The other methods have only the saddle that is highest in the main one.", "known_errors": ["The checks against measurements give mean differences, for r²SCAN+rVV10 unless another method is named. Our marks were set beforehand. A value's is in brackets, and changes between compositions or stresses have to be within 50% of their size, with 80% going the right way.", "The polarisation by the tetragonal route, against spontaneous ones inferred from Y-doped HfO2 films: 12% off on 3 values (mark 20%). This met our marks.", "That polarisation, against √3 times the remanent one of (111) HfO2 films with Ce, Y or Zr: 2.1 times as large on 5 values (mark 20%); the changes are 46% off; 2 of 2 go the right way. This missed our marks. A remanent value counts only the part of a film that is polar and switches.", "The steepest slope of a uniform reversal's energy against its polarisation, on the route where it's least, against the coercive fields along c of (111) HfO2 films with Ce, Y or Zr: 7.7 times as large on 5 values (mark 50%). This missed our marks. Films switch by nuclei and moving walls.", "Barriers have no measured values. Other dopants weren't checked, nor the effects of vacancies or strain.", "VASP's r²SCAN+rVV10 differs by 4% on 22 barriers (of 74 meV per formula unit on average).", "In undoped crystals, on 24 barriers (of 106 meV per formula unit on average), the differences from the RPA are 5% for r²SCAN+rVV10, 7% for r²SCAN, 5% for PBEsol, 9% for LDA and 12% for HSE06.", "The free path is searched twice, the second time harder, and the lower sound one is kept. ", "Our DFT code warns that the Berry phases' mesh is coarse, but 2×2×4 k-points changed 15 polarisations by 0.3% at most.", "Another quasi-random arrangement of the dopants changed 48 uniform barriers by 11% on average, and 37 meV per formula unit at most."], "starting_state": {"r²SCAN+rVV10": {"a_b_c_A": [5.218, 4.991, 5.015], "volume_per_cation_site_A3": 32.65, "by_element": {"Al": {"coordination": 4.5, "bond_A": 1.849, "bader_charge_e": 2.58}, "Hf": {"coordination": 6.5, "bond_A": 2.12, "bader_charge_e": 2.73}, "O": {"coordination": 3.1, "bond_A": 2.077, "bader_charge_e": -1.4}}, "mean_anion_shifts_from_fluorite_A": {"tetragonal_along_a": 0.361, "polar_along_c": 0.21, "antipolar_along_c": 0.243}}, "gap_eV": {"r²SCAN+rVV10": 4.41, "HSE06": 5.61}}, "uniform_reversal": {"by the tetragonal structure": {"motion": "The threefold oxygens go back through their fluorite sites, and the same layers end polar.", "no_band_to_a_reversed_state": "In r²SCAN+rVV10 the reversed state relaxed to a structure nearer to the tetragonal phase. It ended 0.36 Å rms from the pure tetragonal phase, with 1 atom over 0.7 Å from its sites, and 21% of the way to the antipolar phase."}, "with the layers changing roles": {"motion": "The spacer layers turn polar as the polar ones turn into spacers. Halfway is the Pbcn structure, or the tetragonal one where the antipolar shift vanishes.", "barrier_meV_per_formula_unit": {"r²SCAN+rVV10": 48.3, "r²SCAN": 44.3, "PBEsol": 48.4, "LDA": 50.6, "HSE06": 43.0}, "polarisation_uC_per_cm2": {"r²SCAN+rVV10": 36.3, "r²SCAN": 33.4, "PBEsol": 37.2, "LDA": 40.0}, "steepest_slope_as_a_field_there_and_back_MV_per_cm": {"r²SCAN+rVV10": [9.1, 5.4], "r²SCAN": [7.7, 5.1], "PBEsol": [9.4, 5.2], "LDA": [9.1, 4.3]}, "reversed_state's_energy_meV_per_formula_unit": {"r²SCAN+rVV10": 35.0, "r²SCAN": 31.6, "PBEsol": 36.5, "LDA": 41.6}, "antipolar_shift_near_halfway_A": {"r²SCAN+rVV10": 0.09, "r²SCAN": 0.11, "PBEsol": 0.09, "LDA": 0.06}, "r²SCAN+rVV10": {"anions'_mean_travel_against_the_cations_A": 0.399, "effective_charge_of_an_anion_over_that_travel_e": -1.91, "images": {"charge_switched_uC_per_cm2": [0.0, 1.2, 3.8, 7.8, 12.1, 17.4, 23.5, 30.5, 38.2, 46.1, 52.6, 58.4, 63.6, 68.4, 72.6], "energy_meV_per_formula_unit": [0.0, 0.3, 2.9, 9.6, 17.5, 26.3, 33.9, 38.9, 42.4, 45.9, 48.2, 47.2, 42.9, 37.7, 35.0], "largest_force_left_eV_per_A": 0.06}}, "top": {"r²SCAN+rVV10": {"a_b_c_A": [5.209, 5.025, 5.009], "volume_per_cation_site_A3": 32.78, "by_element": {"Al": {"coordination": 4.2, "bond_A": 1.818, "bader_charge_e": 2.58}, "Hf": {"coordination": 6.3, "bond_A": 2.118, "bader_charge_e": 2.73}, "O": {"coordination": 2.9, "bond_A": 2.067, "bader_charge_e": -1.4}}, "mean_anion_shifts_from_fluorite_A": {"tetragonal_along_a": 0.325, "polar_along_c": -0.073, "antipolar_along_c": 0.118}}, "gap_eV": {"r²SCAN+rVV10": 4.48, "HSE06": 5.66}}}, "across the cation planes": {"motion": "The threefold oxygens go on through a plane of cations, by the Pbcm structure. That moves charge the opposite way to the other two routes.", "barrier_meV_per_formula_unit": {"r²SCAN+rVV10": 121.4, "r²SCAN": 131.4, "PBEsol": 118.9, "LDA": 115.5, "HSE06": 145.3}, "polarisation_uC_per_cm2": {"r²SCAN+rVV10": 74.7, "r²SCAN": 76.1, "PBEsol": 73.8, "LDA": 73.4}, "steepest_slope_as_a_field_there_and_back_MV_per_cm": {"r²SCAN+rVV10": [14.5, 14.5], "r²SCAN": [15.6, 15.6], "PBEsol": [13.3, 13.3], "LDA": [13.4, 13.4]}, "reversed_state's_energy_meV_per_formula_unit": {"r²SCAN+rVV10": 0.0, "r²SCAN": 0.0, "PBEsol": -0.1, "LDA": -0.1}, "r²SCAN+rVV10": {"anions'_mean_travel_against_the_cations_A": 0.793, "effective_charge_of_an_anion_over_that_travel_e": -1.98, "images": {"charge_switched_uC_per_cm2": [0.0, 6.7, 16.4, 28.7, 42.0, 57.3, 74.7, 92.1, 107.3, 120.6, 132.9, 142.6, 149.4], "energy_meV_per_formula_unit": [0.0, 13.1, 39.2, 69.7, 96.4, 114.8, 121.4, 114.8, 96.3, 69.7, 39.4, 13.1, 0.0], "largest_force_left_eV_per_A": 0.04}}, "top": {"r²SCAN+rVV10": {"a_b_c_A": [5.182, 4.91, 5.031], "volume_per_cation_site_A3": 32.0, "by_element": {"Al": {"coordination": 4.9, "bond_A": 1.868, "bader_charge_e": 2.58}, "Hf": {"coordination": 6.3, "bond_A": 2.115, "bader_charge_e": 2.71}, "O": {"coordination": 3.0, "bond_A": 2.064, "bader_charge_e": -1.39}}, "mean_anion_shifts_from_fluorite_A": {"tetragonal_along_a": 0.337, "polar_along_c": 0.609, "antipolar_along_c": 0.609}}, "gap_eV": {"r²SCAN+rVV10": 4.24, "HSE06": 5.31}}}}, "easiest_uniform_route": {"r²SCAN+rVV10": "with the layers changing roles", "r²SCAN": "with the layers changing roles", "PBEsol": "with the layers changing roles", "LDA": "with the layers changing roles", "HSE06": "with the layers changing roles"}, "lowest_free_path_found": {"search": "PET-MAD relaxed 8 paths, towards 2 reversed states. The one that was kept, by its r²SCAN+rVV10 top, began as the route with the layers changing roles, taken as a moving front. It has 1 high summit in PET-MAD, of which r²SCAN+rVV10 refined 1.", "barrier_meV_per_formula_unit": {"r²SCAN+rVV10": 37.6, "r²SCAN": 33.5, "PBEsol": 38.6, "LDA": 42.8, "HSE06": 30.6}, "r²SCAN+rVV10": {"barrier_eV_per_cell": 1.2, "barrier_over_the_lowest_uniform_one": 0.78, "rows_of_oxygen_at_the_top": {"under a fifth of the way": 2, "on their way": 8, "over four fifths of the way": 6}}, "top": {"r²SCAN+rVV10": {"a_b_c_A": [5.235, 5.018, 5.018], "volume_per_cation_site_A3": 32.96, "by_element": {"Al": {"coordination": 4.3, "bond_A": 1.821, "bader_charge_e": 2.58}, "Hf": {"coordination": 6.3, "bond_A": 2.114, "bader_charge_e": 2.73}, "O": {"coordination": 3.0, "bond_A": 2.065, "bader_charge_e": -1.4}}, "mean_anion_shifts_from_fluorite_A": {"tetragonal_along_a": 0.354, "polar_along_c": -0.112, "antipolar_along_c": 0.156}}, "gap_eV": {"r²SCAN+rVV10": 4.51, "HSE06": 5.69}}}, "changes": {"from": "HfO2 with Al on 12.5% of the cation sites and compensating vacancies on 3.12% of the O sites, stress-free", "the barrier to uniform reversal across the cation planes, in meV per formula unit": {"r²SCAN+rVV10": -56.8, "r²SCAN": -65.6, "PBEsol": -54.6, "LDA": -46.0, "HSE06": -69.7, "methods_agree_on_the_sign": "yes", "note": "In the other case a lower cell wasn't counted."}, "the barrier on the lowest free path found, in meV per formula unit": {"r²SCAN+rVV10": -34.9, "r²SCAN": -46.6, "PBEsol": -30.6, "HSE06": -56.4, "methods_agree_on_the_sign": "yes among these, but there is no value in LDA", "note": "In the other case a lower cell wasn't counted. Its record lists a further doubt on this. The two paths lead to different reversed states, by different routes, which the methods can rank differently."}, "the polarisation that reverses across the cation planes, in μC/cm²": {"r²SCAN+rVV10": -8.5, "r²SCAN": -9.7, "PBEsol": -8.8, "LDA": -8.3, "methods_agree_on_the_sign": "yes", "note": "In the other case a lower cell wasn't counted."}}, "r²SCAN+rVV10_structure_at_the_top_with_the_layers_changing_roles": {"cell_A": [[10.418, 0.0, 0.0], [0.0, 10.05, 0.0], [0.0, 0.0, 10.018]], "fractional_positions": {"Al": "0.0598 0.0107 0.0357; 0.5073 0.5111 0.0187; 0.8062 0.1977 0.0432; 0.7383 0.7612 0.0190", "Hf": "0.0048 0.0007 0.5217; 0.9914 0.2465 0.2700; 0.9847 0.2541 0.7732; 0.0022 0.4872 0.0246; 0.9909 0.4986 0.5156; 0.9811 0.7493 0.2641; 0.9995 0.7450 0.7694; 0.2437 0.9859 0.2785; 0.2330 0.9979 0.7733; 0.2647 0.2620 0.0269; 0.2532 0.2478 0.5140; 0.2341 0.4990 0.2755; 0.2319 0.4993 0.7692; 0.2557 0.7495 0.0213; 0.2558 0.7516 0.5208; 0.5105 0.0041 0.0162; 0.5015 0.0059 0.5049; 0.4980 0.2699 0.2615; 0.4728 0.2564 0.7657; 0.5085 0.4973 0.5222; 0.4947 0.7444 0.2575; 0.4898 0.7491 0.7682; 0.7432 0.9859 0.2584; 0.7264 0.0179 0.7610; 0.7580 0.2521 0.5061; 0.7391 0.5037 0.2496; 0.7538 0.5237 0.7656; 0.7540 0.7652 0.5253", "O": "0.1825 0.1047 0.1210; 0.0965 0.1129 0.3792; 0.1503 0.1205 0.6319; 0.0703 0.1032 0.8795; 0.1019 0.3593 0.1446; 0.1390 0.3681 0.3984; 0.0891 0.3792 0.6496; 0.1441 0.3629 0.8962; 0.1539 0.6116 0.1242; 0.0842 0.6139 0.3767; 0.1421 0.6268 0.6333; 0.0841 0.6051 0.8794; 0.0957 0.8742 0.1540; 0.1416 0.8673 0.4046; 0.0978 0.8769 0.6525; 0.1289 0.8701 0.9075; 0.4257 0.1498 0.1147; 0.3453 0.1312 0.3745; 0.4002 0.1335 0.6221; 0.3253 0.1468 0.8690; 0.3446 0.3773 0.1646; 0.3956 0.3780 0.4050; 0.3403 0.3763 0.6495; 0.4108 0.3908 0.9113; 0.4107 0.6302 0.1091; 0.3367 0.6368 0.3721; 0.4023 0.6305 0.6248; 0.3281 0.6496 0.8622; 0.3492 0.8760 0.1454; 0.3941 0.8757 0.3933; 0.3453 0.8759 0.6497; 0.3964 0.8861 0.8947; 0.6775 0.1137 0.1130; 0.5925 0.1114 0.3608; 0.6485 0.1248 0.6132; 0.5771 0.1179 0.8620; 0.5909 0.4003 0.1329; 0.6445 0.3663 0.3899; 0.5989 0.3854 0.6729; 0.6596 0.6424 0.1237; 0.5843 0.6022 0.3666; 0.6484 0.6314 0.6276; 0.5879 0.5890 0.8754; 0.5926 0.8849 0.1512; 0.6444 0.8635 0.3929; 0.5952 0.8817 0.6451; 0.6596 0.8734 0.9006; 0.9328 0.1013 0.1208; 0.8444 0.1297 0.3700; 0.8995 0.1351 0.6275; 0.8240 0.1551 0.8735; 0.8471 0.3425 0.1365; 0.8944 0.3768 0.3866; 0.8408 0.3842 0.6345; 0.8859 0.4070 0.8809; 0.9056 0.5903 0.1601; 0.8331 0.6289 0.3979; 0.8948 0.6262 0.6479; 0.8398 0.6821 0.8923; 0.8386 0.8456 0.1378; 0.8931 0.8799 0.3967; 0.8526 0.8807 0.6673"}}, "run_times": ["tighter r²SCAN+rVV10 relaxations of the phases in our DFT code, 5 runs (94 atoms): 53 to 289 s each on 8 vCPUs (AMD EPYC, Intel Xeon).", "one route's r²SCAN+rVV10 relaxations and elastic bands in our DFT code, with starts and steps from PET-MAD, 3 runs (94 atoms): 687 to 1,916 s each on 8 vCPUs (AMD EPYC, Intel Xeon).", "a search for paths with PET-MAD, and its r²SCAN+rVV10 saddles in our DFT code, 2 runs (94 atoms): 882 to 1,415 s each on 16 vCPUs (Intel Xeon).", "r²SCAN+rVV10 single points in our DFT code, with a search for lower electronic states and Bader charges (94 atoms): 4,057 s on 8 vCPUs (Intel Xeon).", "the phases, bands and saddle relaxed again in r²SCAN, in our DFT code, with steps from PET-MAD (94 atoms): 2,126 s on 8 vCPUs (AMD EPYC).", "tighter r²SCAN relaxations of the phases in our DFT code (94 atoms): 502 s on 8 vCPUs (Intel Xeon).", "r²SCAN single points in our DFT code, with a search for lower electronic states (94 atoms): 1,730 s on 8 vCPUs (Intel Xeon).", "the phases, bands and saddle relaxed again in PBEsol, in our DFT code, with steps from PET-MAD (94 atoms): 1,118 s on 8 vCPUs (AMD EPYC).", "tighter PBEsol relaxations of the phases in our DFT code (94 atoms): 191 s on 8 vCPUs (AMD EPYC).", "PBEsol single points in our DFT code, with a search for lower electronic states (94 atoms): 279 s on 8 vCPUs (AMD EPYC).", "the phases, bands and saddle relaxed again in LDA, in our DFT code, with steps from PET-MAD (94 atoms): 1,818 s on 8 vCPUs (Intel Xeon).", "tighter LDA relaxations of the phases in our DFT code (94 atoms): 436 s on 8 vCPUs (Intel Xeon).", "LDA single points in our DFT code, with a search for lower electronic states (94 atoms): 401 s on 8 vCPUs (Intel Xeon).", "HSE06 single points in our DFT code, with a search for lower electronic states (94 atoms): 4,725 s on 16 vCPUs (AMD EPYC).", "r²SCAN+rVV10 single points in our DFT code, with a search for lower electronic states and Berry phases (94 atoms): 5,670 s on 8 vCPUs (Intel Xeon).", "r²SCAN single points in our DFT code, with a search for lower electronic states and Berry phases (94 atoms): 2,874 s on 8 vCPUs (Intel Xeon).", "PBEsol single points in our DFT code, with a search for lower electronic states and Berry phases (94 atoms): 1,035 s on 8 vCPUs (Intel Xeon).", "LDA single points in our DFT code, with a search for lower electronic states and Berry phases (94 atoms): 1,034 s on 8 vCPUs (Intel Xeon).", "HSE06 single points in our DFT code, with a search for lower electronic states (94 atoms): 14 s on one H100."]}